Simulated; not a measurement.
{"formula": "YAl2Ge2", "space_group": "P-3m1", "property": "orbital make-up of the electronic states", "method": {"name": "r²SCAN, with Löwdin's projections of the states", "program": "our DFT code", "known_error": "In our tests on 61 crystals, our DFT code and VASP agreed within 0.05 eV on a centre and 1 point on a share nine times in ten, but another choice of orbitals often changes a share by 10 to 60% of itself, and typically moves a centre by 0.1 eV, or by 0.3 for an early metal's d and 0.7 for a metal's p."}, "notes": ["Our DFT code projects the states on free atoms' orbitals, made orthogonal by Löwdin's method, and our own script averages over energy, so counts and shares are approximate.", "A shell's centre is the mean energy of the middle 80% of its filled states, over all its element's atoms, and its marks are the means around their 10% and 90% points. Its count includes its share of the bonds, so a formally empty shell has one too.", "Energies are from the Fermi level, and states are counted down to −17 eV. A shell may have gaps between its marks, so its centre is a mean and needn't be a level. Weight in a distant band can pull a mark far out, and the centre too.", "Densities of states are of both spins, and are converged to about 5%, except beside narrow peaks and in dips. Those at the Fermi level are averaged over about 0.1 eV, so beside a steep edge they take in its tail.", "The rest of the states lies in shells that aren't named, such as most elements' outer s, or in no orbital, as between the atoms. Most metals' empty p shells aren't projected on, so their neighbours' counts and shares take in part of that weight.", "The d shell of Y is wide enough to take in part of the neighbours' states, so its weight in the filled states and at the Fermi level can be too high."], "values": {"filled_shells": {"Y 4d": {"electrons_per_atom": 2.1, "centre_eV": -3.09, "lower_mark_eV": -8.0, "upper_mark_eV": -0.4}, "Al 3p": {"electrons_per_atom": 1.8, "centre_eV": -5.27, "lower_mark_eV": -10.5, "upper_mark_eV": -2.0}, "Ge 4s": {"electrons_per_atom": 1.2, "centre_eV": -9.69, "lower_mark_eV": -11.5, "upper_mark_eV": -4.8}, "Ge 4p": {"electrons_per_atom": 3.2, "centre_eV": -3.74, "lower_mark_eV": -6.4, "upper_mark_eV": -1.8}}, "states_at_the_fermi_level_per_eV_per_atom": 0.29, "mean_states_per_eV_per_atom_in_ranges_from_the_fermi_level": {"−1.5 to 0 eV": 0.17, "−0.3 to 0 eV": 0.27, "0 to 0.3 eV": 0.36, "0 to 1.5 eV": 0.47}, "shares_at_the_fermi_level_percent": {"Y 4d": 46, "Al 3p": 17, "Ge 4p": 13, "Ge 4s": 5, "the rest": 19}, "states_at_the_fermi_level_per_eV_per_atom_of_its_element": {"Y 4d": 0.67, "Al 3p": 0.12, "Ge 4s": 0.037, "Ge 4p": 0.099}}, "structure": {"cell": {"a": 4.228, "c": 6.673}, "sites": [["Y", "1a", 0, 0, 0], ["Al", "2d", "1/3", "2/3", 0.3571], ["Ge", "2d", "1/3", "2/3", 0.7397]], "relaxed_in": "r²SCAN", "starting_structure": "a measured one from the Crystallography Open Database"}, "ground_state": {"method": "r²SCAN", "program": "our DFT code", "energy_above_hull_meV_per_atom": 0, "magnetic_order": "none"}, "notes_on_the_results": {"notes": ["Within 1.5 eV of the Fermi level the density of states, per eV and atom and averaged over about 0.1 eV, is highest (0.69) at the upper end of that range. Within 1.5 eV of the Fermi level it is lowest (0.11) at −1.25 eV."]}, "run_times": {"this_property": ["Our DFT code, r²SCAN single point with density of states (5 atoms, 600 k-points, 3,240-point k-mesh for the density of states): 11 s on 4 vCPUs (AMD EPYC)."]}}